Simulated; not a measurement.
{"formula": "Ba8V7O22", "space_group": "C2/m", "property": "pair of antisites", "of": {"defect": "Ba and V on each other's sites", "charge": 0}, "method": {"name": "r²SCAN+U (U = 1 eV on V) supercell, relaxed in a fixed cell", "program": "dft", "known_error": "It wasn't checked against measurement; in seven tests a larger cell changed it by up to 0.34 eV, and may change it by more where the two atoms aren't neighbours or leave their sites."}, "notes": ["Only the neutral defect was calculated, though in a crystal with a gap a charged one may cost less.", "An element's sites are numbered in the order in which the structure lists them.", "The remaining notes are on the crystal's structure and ground state.", "In our tests on oxides, the gap in r²SCAN with a U missed measured ones by 0.5 eV on average, and was about as often too wide as too narrow.", "r²SCAN+U can choose the wrong magnetic order, or give one to a crystal that really has none.", "With a U, an order of the d orbitals can distort a crystal far more than it really does."], "caution": "The crystal's structure or ground state is in some doubt; see the notes after the results.", "structure": {"cell": {"a": 10.033, "b": 5.775, "c": 19.443, "beta": 100.34}, "sites": [["Ba", "4i", 0.1198, 0, 0.3157], ["Ba", "4i", 0.1808, 0, 0.5435], ["Ba", "4i", 0.3171, 0, 0.9526], ["Ba", "4i", 0.391, 0, 0.1674], ["V", "2a", 0, 0, 0], ["V", "4i", 0.046, 0, 0.1339], ["V", "4i", 0.2549, 0, 0.7679], ["V", "4i", 0.4626, 0, 0.3963], ["O", "4i", 0.0992, 0, 0.7998], ["O", "4i", 0.1713, 0, 0.0615], ["O", "4i", 0.2558, 0, 0.68], ["O", "4i", 0.3174, 0, 0.4317], ["O", "4i", 0.4113, 0, 0.3083], ["O", "8j", 0.0532, 0.2258, 0.934], ["O", "8j", 0.0545, 0.2561, 0.4241], ["O", "8j", 0.1495, 0.2509, 0.1921]], "relaxed_in": "r²SCAN+U (U = 1 eV on V)", "starting_structure": "a measured one from the Crystallography Open Database"}, "values": {"energy_to_exchange_two_nearby_atoms_eV": null}, "ground_state": {"method": "r²SCAN+U", "program": "dft", "energy_above_hull_meV_per_atom": 0, "magnetic_order": "ferromagnetic", "kind_of_order_is_decided_in_this_method": false}, "notes_on_the_results": {"notes": ["Its energy isn't settled. It changes the moments of atoms over 5.1 Å away by up to 0.5 μB, so the supercell has left the crystal's magnetic state. It changes how the orbitals are filled over 5.1 Å away, so the supercell has left the crystal's state. A pair that lies 4.46 eV above the cheapest fails a check. It changes the moments of atoms over 5.2 Å away by up to 0.5 μB, so the supercell has left the crystal's magnetic state. In a supercell of 148 atoms that repeats every 11.6 Å, the calculation gave 4.74 eV for the exchange of Ba2–V3 (4.29 Å). A lone swap's energy in this crystal may be very different, so nothing here counts as a value. A learned potential (PET-OMat) finds the crystal itself ready to distort, which may be its own error, so DFT started from the undistorted crystal. Other minima weren't looked for, and one may be lower.", "The remaining notes are on the crystal's structure and ground state.", "The crystal's relaxation began in space group R-3m with 37 atoms in the primitive cell, and didn't keep that symmetry.", "The lowest calculated mixture of competing phases rests on the fitted energy of V, with which that metal's compounds are usually off by 0.1 eV for each of its atoms, and seldom by over 0.3. Alloys and other metal-rich compounds of V are left out in r²SCAN+U, and one of them might lower the mixture.", "The magnetic order is undecided, since the lowest states are too close to rank with confidence.", "The gap depends on the order: in r²SCAN+U and on the same k-points, another state, with opposed spins and no net moment, has a gap that is 0.06 eV wider."]}, "run_times": {"this_property": ["Choice of a supercell, 2 runs: 2 to 3 s each on 16 vCPUs (AMD EPYC).", "The learned potential PET-OMat, relaxations of a supercell with an antisite pair, 2 runs (148 atoms): 2.8 min (2 defect positions) and 6.2 min (23 defect positions) on 16 vCPUs (AMD EPYC).", "r²SCAN+U relaxation in a fixed cell, unconverged, 3 runs (148 atoms, 4 k-points, spin-polarised): from 36 min (64 steps) to 55 min (66 steps) on 16 vCPUs (AMD EPYC), summing to 2.3 h.", "r²SCAN+U relaxation in a fixed cell, 32 runs (148 atoms, 4 k-points, spin-polarised): from 5.4 min (9 steps) to 43 min (51 steps) on 16 vCPUs (AMD EPYC), summing to 13 h.", "r²SCAN+U single point, 33 runs (spin-polarised): from 43 s (74 atoms, 8 k-points) to 15 min (148 atoms, 24 k-points) on 16 vCPUs (AMD EPYC), summing to 2.6 h.", "r²SCAN+U single point, 2 runs (148 atoms, 24 k-points, spin-polarised): 13 min each on 32 vCPUs (AMD EPYC).", "Together these used 295 vCPU-hours.", "Its runs, timed or not, include those on the perfect crystal."]}}